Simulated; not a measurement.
{"material": "GaN with Sb on 33.3% of the cation sites, stress-free", "series": ["GaN with 16 X on cation sites, in a cell of 48 formula units, stress-free: the element X changes", "GaN with n Sb on cation sites, in a cell of 48 formula units, stress-free: the number n changes"], "method": "Plane-wave PAW DFT in our DFT code, with static nuclei, in a neutral periodic cell of 48 formula units, Ga32Sb16N48. Structures were searched with the learned potential PET-MAD, which also proposed the steps, and relaxed on r²SCAN+rVV10's forces at the k-point (¼, ¼, ¼). Values in r²SCAN, PBEsol and LDA are each relaxed again in that functional, on its own lattice, and HSE06's are single points on the r²SCAN+rVV10 structures. Energies, gaps and charges are taken on four k-points that include Γ, after a search for lower electronic states, which also tries spin in the main method, and in the others if the gap is narrow. A gap is between the last filled and the first empty level there, a defect's included. The smooth cutoff is centred at 570 eV, or 510 eV in HSE06. The cell's size and c/a are free, and it keeps its hexagonal or cubic shape. The cations are in one fixed quasi-random arrangement. Coordinations are Hoppe's effective ones, with their weighted bond lengths. The layered structure is the wurtzite's own cell, relaxed with each column's mean buckling held at zero, so it needn't be a minimum. Rock salt and zinc blende have a quasi-random arrangement of their own. Two cells' levels are lined up by the mean electrostatic potential at their N atoms. There is no vibrational, surface or interface energy.", "known_errors": ["The checks against measurements give mean differences, for r²SCAN+rVV10 unless another method is named. Our marks were set beforehand. A value's is in brackets, and changes between compositions or stresses have to be within 50% of their size, with 80% going the right way.", "The lattice constant a, against AlScN and GaScN films: 0.8% off on 13 values (mark 1%); the changes are 31% off; 9 of 9 go the right way. This met our marks.", "The ratio c/a, against AlScN, AlBN, GaScN and ZnMgO films: 0.9% off on 20 values (mark 1.5%); the changes are 33% off; 12 of 12 go the right way. This met our marks.", "The HSE06 gap, against AlScN, AlBN, AlYN and ZnMgO films: 12% off on 13 values (mark 10%); the changes are 39% off; 7 of 8 go the right way. This missed our marks.", "The dopant's share past which rock salt is lower than wurtzite, against where it first appears in films: 33% off on 4 values (mark 25%). This missed our marks. It's 49% against 35 to 40% in AlScN, 37% against 58% in ZnMgO, and 19% against 30% in AlCrN.", "Other dopants weren't checked, nor the effects of vacancies or strain.", "VASP's r²SCAN+rVV10 differs by 1% on 7 energies (of 339 meV per formula unit on average).", "In undoped crystals, on 33 energies (of 350 meV per formula unit on average), the differences from the RPA are 3% for r²SCAN+rVV10, 5% for r²SCAN, 9% for PBEsol, 6% for LDA and 4% for HSE06.", "A doped cell's stress-free phases are searched twice, the second time harder. So a lower form may remain.", "Another quasi-random arrangement of the dopants changed 36 energies between phases by 5% on average, and 27 meV per formula unit at most."], "changes": {"from": "GaN, stress-free", "the wurtzite phase's gap, in eV": {"r²SCAN+rVV10": -1.54, "r²SCAN": -1.43, "PBEsol": -1.22, "LDA": -1.42, "HSE06": -2.1, "methods_agree_on_the_sign": "yes"}, "the wurtzite phase's last filled and first empty levels, in eV": {"HSE06": [1.86, -0.24]}}, "phases": {"wurtzite": {"search": "PET-MAD relaxed 67 starts, of which 53 kept this phase, and r²SCAN+rVV10 refined 5.", "r²SCAN+rVV10": {"a_A": 3.292, "c_A": 5.587, "c_over_a": 1.697, "mean_u": 0.369, "least_and_most_buckling_of_a_column_A": [0.03, 1.22], "volume_per_cation_site_A3": 26.22, "by_element": {"Ga": {"coordination": 3.9, "bond_A": 1.972, "bader_charge_e": 1.64}, "Sb": {"coordination": 3.2, "bond_A": 2.126, "bader_charge_e": 1.51}, "N": {"coordination": 3.6, "bond_A": 1.999, "bader_charge_e": -1.6}}}, "r²SCAN": {"a_A": 3.286, "c_A": 5.76}, "PBEsol": {"a_A": 3.299, "c_A": 5.571}, "LDA": {"a_A": 3.269, "c_A": 5.524}, "gap_eV": {"r²SCAN+rVV10": 0.83, "r²SCAN": 0.93, "PBEsol": 0.67, "LDA": 0.71, "HSE06": 1.16}}, "layered hexagonal (held flat)": {"not_found": "Its relaxation didn't settle."}, "rock salt": {"search": "PET-MAD relaxed 27 starts, of which 0 kept this phase, and r²SCAN+rVV10 refined 2.", "not_found": "In r²SCAN+rVV10 it distorted past our own limit of 0.40 Å rms. It ended 1.07 Å rms from that lattice's sites. That end lies at +238.4 meV per formula unit from the wurtzite phase."}, "zinc blende": {"search": "PET-MAD relaxed 27 starts, of which 0 kept this phase, and r²SCAN+rVV10 refined 2.", "not_found": "In r²SCAN+rVV10 it distorted past our own limit of 0.40 Å rms. It ended 0.47 Å rms from that lattice's sites. That end lies at +14.7 meV per formula unit from the wurtzite phase."}}, "r²SCAN+rVV10_structure_of_the_wurtzite_phase": {"cell_A": [[9.875, 0.0, 0.0], [0.0, 11.403, 0.0], [0.0, 0.0, 11.174]], "fractional_positions": {"Ga": "0.9825 0.0096 0.0230; 0.1468 0.2421 0.0178; 0.0047 0.1646 0.2709; 0.9986 0.0137 0.5281; 0.1744 0.2530 0.5114; 0.9895 0.1620 0.7694; 0.1663 0.3982 0.7375; 0.9877 0.6815 0.2938; 0.1614 0.9362 0.2732; 0.0052 0.4990 0.4923; 0.9988 0.6602 0.7226; 0.1400 0.9140 0.7730; 0.3363 0.1667 0.2563; 0.5373 0.4018 0.2178; 0.5231 0.2569 0.4773; 0.3522 0.4985 0.9744; 0.5135 0.7350 0.9649; 0.4983 0.9274 0.2753; 0.5159 0.7646 0.4882; 0.5068 0.9144 0.7367; 0.8149 0.2614 0.9972; 0.6798 0.1592 0.2645; 0.6813 0.0115 0.5084; 0.8427 0.2461 0.5099; 0.6805 0.1657 0.7392; 0.8460 0.4102 0.7198; 0.6726 0.4833 0.9489; 0.8394 0.9270 0.2800; 0.6768 0.5097 0.4933; 0.8381 0.7636 0.5188; 0.6668 0.6705 0.7353; 0.8169 0.9163 0.7652", "Sb": "0.1643 0.4297 0.2418; 0.0054 0.4846 0.9779; 0.1373 0.7285 0.0096; 0.1868 0.7636 0.4805; 0.3211 0.9644 0.9986; 0.5128 0.2585 0.0063; 0.3461 0.0281 0.5272; 0.3263 0.1561 0.7862; 0.5047 0.4057 0.7098; 0.3282 0.6539 0.2220; 0.3481 0.5108 0.4721; 0.3216 0.6655 0.7331; 0.6289 0.9864 0.0092; 0.8122 0.4126 0.2701; 0.8053 0.7511 0.0198; 0.6562 0.6765 0.2514", "N": "0.9981 0.0062 0.2039; 0.1628 0.2428 0.1978; 0.0098 0.1710 0.4513; 0.1695 0.4102 0.4337; 0.9868 0.0004 0.7080; 0.1513 0.2288 0.6956; 0.9788 0.1718 0.9534; 0.1853 0.3973 0.9197; 0.9823 0.5122 0.2714; 0.1487 0.7724 0.2944; 0.9996 0.6729 0.4748; 0.1675 0.9491 0.4602; 0.0123 0.4908 0.6692; 0.1527 0.7676 0.6902; 0.0461 0.6286 0.8820; 0.1182 0.9007 0.9490; 0.3296 0.0019 0.2193; 0.5094 0.2317 0.2126; 0.3409 0.1853 0.4350; 0.5231 0.4192 0.4118; 0.3270 0.9725 0.7889; 0.5578 0.2555 0.6459; 0.2590 0.1264 0.9578; 0.4981 0.4288 0.8813; 0.4393 0.5128 0.1272; 0.6176 0.7857 0.0999; 0.4753 0.7560 0.3128; 0.5103 0.9401 0.4540; 0.3253 0.4098 0.6324; 0.4981 0.7551 0.6652; 0.3338 0.6745 0.9233; 0.5806 0.8673 0.8783; 0.6737 0.9972 0.2259; 0.8483 0.2425 0.2086; 0.6860 0.1683 0.4392; 0.8373 0.4114 0.4607; 0.6694 0.0041 0.6826; 0.8462 0.2433 0.6847; 0.6718 0.1669 0.9155; 0.8458 0.4091 0.8905; 0.6673 0.3672 0.0696; 0.8389 0.7662 0.2372; 0.6848 0.6768 0.4570; 0.8459 0.9265 0.4600; 0.6730 0.5054 0.6681; 0.8324 0.7549 0.6955; 0.6666 0.6415 0.9046; 0.8248 0.9308 0.9547"}}, "run_times": ["one phase's search with PET-MAD, and its r²SCAN+rVV10 relaxations in our DFT code, 6 runs (96 atoms): 391 to 890 s each on 8 vCPUs (AMD EPYC, Intel Xeon).", "relaxations in our DFT code, with steps from PET-MAD, with no result as it ran out of memory: 257 s on 8 vCPUs (Intel Xeon).", "one route's r²SCAN+rVV10 relaxations and elastic bands in our DFT code, with starts and steps from PET-MAD (96 atoms): 1,080 s on 16 vCPUs (AMD EPYC).", "r²SCAN+rVV10 single points in our DFT code, with a search for lower electronic states and Bader charges (96 atoms): 1,093 s on 8 vCPUs (Intel Xeon).", "the phases, bands and saddle relaxed again in r²SCAN, in our DFT code, with steps from PET-MAD (96 atoms): 248 s on 8 vCPUs (AMD EPYC).", "r²SCAN single points in our DFT code, with a search for lower electronic states (96 atoms): 44 s on 8 vCPUs (Intel Xeon).", "the phases, bands and saddle relaxed again in PBEsol, in our DFT code, with steps from PET-MAD (96 atoms): 56 s on 8 vCPUs (AMD EPYC).", "PBEsol single points in our DFT code, with a search for lower electronic states (96 atoms): 193 s on 8 vCPUs (Intel Xeon).", "the phases, bands and saddle relaxed again in LDA, in our DFT code, with steps from PET-MAD (96 atoms): 62 s on 8 vCPUs (AMD EPYC).", "LDA single points in our DFT code, with a search for lower electronic states (96 atoms): 31 s on 8 vCPUs (Intel Xeon).", "HSE06 single points in our DFT code, with a search for lower electronic states (96 atoms): 1,455 s on 16 vCPUs (Intel Xeon)."]}